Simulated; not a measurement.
{"formula": "NiTa2Te2O10", "space_group": "P-1", "property": "orbital make-up of the electronic states", "method": {"name": "r²SCAN+U (U = 2.4 eV on Ni), with Löwdin's projections of the states", "program": "our DFT code", "known_error": "In our tests on eleven compounds of Cr to Ni, VASP's U, which acts on other orbitals than our DFT code's, gave the d states 1 to 9 points more of the valence edge, in one made the lowest empty state another band's, and moved the d states' centre up by up to 0.4 eV and the anion's p down by up to 0.6 in the five where those were compared, while another choice of orbitals often changes a share by 10 to 60% of itself."}, "notes": ["Our DFT code projects the states on free atoms' orbitals, made orthogonal by Löwdin's method, and our own script averages over energy, so counts and shares are approximate.", "A shell's centre is the mean energy of the middle 80% of its filled states, over all its element's atoms, and its marks are the means around their 10% and 90% points. Its count includes its share of the bonds, so a formally empty shell has one too.", "What a shell has below the lowest energy that is counted, as in the 2s bands of N, O and F, is left out, so its count can be short.", "Energies are from the valence-band top, and states are counted down to −12 eV, or −17 for Te 5s. A shell may have gaps between its marks, so its centre is a mean and needn't be a level. Weight in a distant band can pull a mark far out, and the centre too.", "The U lowers the filled states of the shell that it acts on and raises the empty ones, so these figures depend on its size.", "The shares of the highest filled and the lowest empty state are means over any states that are degenerate with them. Those within 0.3 eV can differ, since a flatter band nearby can outweigh that state.", "The rest of the states lies in shells that aren't named, such as most elements' outer s, or in no orbital, as between the atoms. Most metals' empty p shells aren't projected on, so their neighbours' counts and shares take in part of that weight.", "These states are calculated without spin–orbit coupling, which would split Ta 5d and Te 5p.", "The remaining notes are on the crystal's structure and ground state.", "In our tests on oxides of divalent Mn or Ni, the gap in r²SCAN with a U was mostly too narrow, by up to 1.8 eV.", "r²SCAN+U can choose the wrong magnetic order, or give one to a crystal that really has none."], "values": {"filled_shells": {"Ni 3d": {"electrons_per_atom": 8.2, "centre_eV": -2.28, "lower_mark_eV": -4.7, "upper_mark_eV": -0.6}, "Ta 5d": {"electrons_per_atom": 2.4, "centre_eV": -3.83, "lower_mark_eV": -5.9, "upper_mark_eV": -1.4}, "Te 5s": {"electrons_per_atom": 1.4, "centre_eV": -8.31, "lower_mark_eV": -10.9, "upper_mark_eV": -1.0}, "Te 5p": {"electrons_per_atom": 1.8, "centre_eV": -4.64, "lower_mark_eV": -6.4, "upper_mark_eV": -1.3}, "O 2p": {"electrons_per_atom": 5.0, "centre_eV": -2.84, "lower_mark_eV": -5.8, "upper_mark_eV": -0.8}}, "shares_within_0.3_eV_of_the_valence_band_top_percent": {"O 2p": 68, "Ni 3d": 21, "Ta 5d": 3, "Te 5s": 3, "Te 5p": 2, "the rest": 3}, "shares_within_0.3_eV_of_the_conduction_band_bottom_percent": {"Ta 5d": 43, "Te 5p": 35, "O 2p": 9, "Ni 3d": 3, "the rest": 10}, "shares_of_the_highest_filled_state_percent": {"O 2p": 70, "Ni 3d": 24, "Ta 5d": 2, "Te 5s": 1, "the rest": 3}, "shares_of_the_lowest_empty_state_percent": {"Te 5p": 44, "Ta 5d": 39, "O 2p": 5, "the rest": 11}}, "structure": {"cell": {"a": 4.971, "b": 6.533, "c": 6.574, "alpha": 83.94, "beta": 71.57, "gamma": 68.77}, "sites": [["Ni", "1a", 0, 0, 0], ["Ta", "2i", 0.3518, 0.3853, 0.871], ["Te", "2i", 0.2727, 0.2024, 0.4042], ["O", "2i", 0.0161, 0.3009, 0.0343], ["O", "2i", 0.2766, 0.4017, 0.5978], ["O", "2i", 0.3068, 0.9679, 0.6686], ["O", "2i", 0.3261, 0.8723, 0.1617], ["O", "2i", 0.3993, 0.4135, 0.1776]], "relaxed_in": "r²SCAN+U (U = 2.4 eV on Ni)", "starting_structure": "a calculated one from the Open Quantum Materials Database"}, "ground_state": {"method": "r²SCAN+U", "program": "our DFT code", "energy_above_hull_meV_per_atom": 24, "magnetic_order": "antiferromagnetic"}, "run_times": {"this_property": ["Our DFT code, r²SCAN+U single point with density of states (30 atoms, 45 k-points, 539-point k-mesh for the density of states, spin-polarised): 2.2 min on 16 vCPUs (AMD EPYC)."]}}